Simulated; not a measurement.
{"formula": "Sc3MgCo2", "space_group": "P4/mmm", "property": "relaxed structure and formation energy", "method": {"name": "r²SCAN", "program": "dft", "known_error": "On magnetic metals in our tests, it missed measured formation enthalpies by 0.08 eV per atom and volumes by 2% on average. Its competing phases and elements may have used one too. Put on one zero, their energies agreed within 0.13 meV per atom in nine of ten, but about one magnetic run in fifty ended in another state."}, "notes": ["A learned potential took the relaxation's first steps, and DFT finished it. No distortion of lower symmetry was looked for, except any that an order of spins or orbitals brings, so the crystal may be unstable against one.", "The hull is built from a list of measured and predicted phases of these elements, in the same method. Most of those were relaxed by a learned potential and then loosely by DFT, which in a few left the potential's cell as it was.", "In our tests the cohesive energies of 22 transition metals missed by 0.4 eV per atom on average, and a compound carries its elements' errors in proportion.", "The states at the Fermi level are averaged over about 0.1 eV.", "A label such as Sc1 counts that element's sites, in the structure's order.", "Our list of phases has no other structure of this formula, so none was compared.", "r²SCAN puts the magnetic metals Cr, Fe and Co too low in energy beside many of their compounds, so one that has been made can seem unstable, most of all where that element is among its competing phases. In our tests, the formation energies of CoSb, Co₂P, Zr₂Co, HfCo₂, FeGe, FeSi and Cr₃Si lay about 0.1 to 0.2 eV per atom above measured ones, but those of Pt's alloys with Cr or Fe (CrPt₃, FePt, FePt₃ and Fe₃Pt) lay about as far below.", "r²SCAN can give a metal moments that are too large, or that the real one lacks, and can choose the wrong order."], "structure": {"cell": {"a": 3.174, "c": 10.942}, "sites": [["Sc", "1a", 0, 0, 0], ["Sc", "2g", 0, 0, 0.2819], ["Mg", "1d", 0.5, 0.5, 0.5], ["Co", "2h", 0.5, 0.5, 0.1486]], "relaxed_in": "r²SCAN", "before_relaxation": {"source": "a calculated one, made by putting other elements into a structure from the Materials Project or the Crystallography Open Database and relaxing it with the learned potential PET-OMat", "space_group": "P4/mmm", "cell": {"a": 3.143, "c": 10.957}, "sites": [["Sc", "1a", 0, 0, 0], ["Sc", "2g", 0, 0, 0.2808], ["Mg", "1d", 0.5, 0.5, 0.5], ["Co", "2h", 0.5, 0.5, 0.1475]]}}, "values": {"formation_energy_eV_per_atom": -0.258, "energy_above_hull_meV_per_atom": 0, "cohesive_energy_eV_per_atom": 4.13, "band_gap_eV": 0.0, "states_at_fermi_level_per_eV_per_atom": 0.34, "unenhanced_sommerfeld_coefficient_mJ_per_K2_per_mol_of_atoms": 0.81, "density_g_per_cm3": 4.17, "volume_Å3_per_atom": 18.37, "magnetic_order": "ferromagnetic", "kind_of_order_is_decided_in_this_method": true, "net_moment_μB_per_formula_unit": 1.08, "dimensions_of_bonding": 3, "is_polar": false, "nearest_neighbours_Å": {"Sc–Co": 2.68, "Mg–Mg": 3.17}, "neighbours": {"Sc1": "8 Co at 2.77 Å and 6 Sc (2 at 3.08 and 4 at 3.17 Å)", "Sc2": "4 Co at 2.68 Å, 5 Sc (1 at 3.08 and 4 at 3.17 Å) and 4 Mg at 3.28 Å", "Mg": "4 Mg at 3.17 Å and 8 Sc at 3.28 Å [cuboctahedron]", "Co": "8 Sc (4 at 2.68 and 4 at 2.77 Å)"}, "shortest_distances_of_other_pairs_Å": {"Co–Co": 3.17, "Mg–Co": 3.85}, "lowest_mixture_of_other_formulas": [{"formula": "Sc4MgCo3", "space_group": "P4/mmm", "share_of_atoms": 0.667, "formation_energy_eV_per_atom": -0.267, "structure_is_by_analogy": true}, {"formula": "Sc2MgCo", "space_group": "P4/mmm", "share_of_atoms": 0.333, "formation_energy_eV_per_atom": -0.228, "structure_is_by_analogy": true}], "energy_above_that_mixture_meV_per_atom": -5}, "notes_on_the_results": {"notes": ["The formation energy is relative to hcp Sc (ferromagnetic in r²SCAN, unlike the real metal; the moments lower it by about 40 meV per atom), hcp Mg and ferromagnetic fcc Co (lower in r²SCAN than its usual form).", "The relaxed crystal is itself among the listed phases, one from OQMD."]}, "run_times": {"relaxation_and_ground_state": ["r²SCAN single point, 19 runs: from 5 s (6 atoms, 100 k-points, spin-polarised) to 60 s (12 atoms, 200 k-points, spin-polarised, light settings) on 4 vCPUs, summing to 7.1 min.", "r²SCAN single point, 2 runs (12 atoms, spin-polarised, light settings): 8 s (200 k-points) and 12 s (216 k-points) on 16 vCPUs (AMD EPYC).", "r²SCAN relaxation, 3 runs (6 atoms, spin-polarised): from 15 s (392 k-points, 5 steps) to 41 s (768 k-points, 4 steps) on 4 vCPUs (Intel Xeon), summing to 81 s.", "r²SCAN relaxation, 2 runs (12 atoms, spin-polarised): 15 s (180 k-points, 5 steps) and 19 s (196 k-points, 6 steps) on 16 vCPUs (AMD EPYC).", "r²SCAN single point (6 atoms, 392 k-points, spin-polarised, light settings): 48 s on 4 vCPUs (Intel Xeon Platinum 8488C).", "r²SCAN single point with band energies (6 atoms, 968 k-points, bands at 196 k-points, spin-polarised): 21 s on 4 vCPUs (Intel Xeon 6975P-C).", "Together these used 53 vCPU-minutes."]}}